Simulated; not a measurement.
{"fragment": "SiH4", "formula": "SiH4", "covered_by": "Cl*, 6 in the cell, or 4.8 a nm²", "face": "tetragonal MoSi₂(112)", "about": "Part of a network of reactions for the thermal atomic layer deposition of MoSi2 on itself. The slab was cut from the crystal at rev-vdW-DF2's lattice (a = 3.215, c = 7.867 Å), and is 8.3 Å thick, with its lowest 57% of atoms held and Si outermost. In rev-vdW-DF2 it had the lowest surface energy of 19 endings of 9 low-index faces that aren't polar, each in its smallest cell, at chemical potentials midway between those of the film's equilibria with its two neighbouring solids. In rev-vdW-DF2's tests of this slab with Cl, CO and an adatom, a finer k-mesh than the energies' moved an energy of adsorption by up to 0.02 eV (1.8%), a wider cell (where the site was the same) by 0.03 eV (2.3%), and more held layers by 0.09 eV (7.4%), where the percentages are of those energies' mean size. Its outer atoms shift off their symmetric places, in patterns that lie within 0.02 eV a cell of one another. The film is taken to be this form of the crystal, though it may grow in another, or be amorphous.", "method": "Plane-wave PAW DFT in our DFT code. rev-vdW-DF2 made the structures and vibrations, from starts that learned potentials proposed, and r²SCAN+rVV10, optB88-vdW and RPBE are single points on those structures. optB88-vdW is close kin to rev-vdW-DF2, so their agreement shows little. RPBE has no dispersion, so it binds large fragments too weakly, to the slab and to each other. A star marks what is adsorbed. Energies are electronic, with no zero-point energy unless they say so. PET-MAD ran with D3 dispersion. The slab is Mo24Si60, with its lowest 48 atoms held, in a cell of 1.24 nm² by 25 Å, with a dipole correction. Its k-mesh is 2×2 shifted for structures and 3×3 for energies, which are extrapolated from a Gaussian smearing of 0.2 eV. Each energy had a search for lower electronic states. rev-vdW-DF2's also tested for a magnet, and the other methods have spin only where it found one. In a bond or a structure the slab's atoms are marked (s) and the layer's (l), and z is from the slab's highest atom under the layer alone. Atoms count as bonded within 1.22 times the sum of their covalent radii plus 0.1 Å, and hollows of different stacking aren't told apart. Wavenumbers are with the slab held still, so by the reduced mass the stretch of a bond to one of its atoms is too low, by up to about half where that atom is much the lighter. The layer is held still too, so the stretch of a heavy atom's bond to one of its light atoms can be several times too low. The layer's copies are spectators, and whatever the equation names is added to them. Every structure has that same count, which stay whole on the slab but are arranged anew, and its energy is taken against the layer alone, as its own search arranged it, which needn't be the lowest way. What is added can squeeze the spectators into the rest of a small cell, which can cost more than on a wide face at this coverage. Only a metal atom that is added, bare or in a complex, may bond to spectators, and not if one of its ligands is their like. Any other bond to one counts as another species, and so as another step. Whether such a layer would form, or last at a process's temperature, isn't tested here.", "the_layer_alone_in_rev-vdW-DF2": {"copies_by_their_bonds": {"Cl to 1 Si": 6}}, "known_errors": ["Against 9 binding energies of H, O and small molecules on Ru, Rh and Ir, derived from measurements, the mean absolute error was 0.33 eV (29% of the mean size) in rev-vdW-DF2, 0.49 (43%) in r²SCAN+rVV10, 0.33 (29%) in optB88-vdW and 0.29 (25%) in RPBE. In rev-vdW-DF2, all of them were too strong. RPBE's error is mostly that of NH₃ and two alkanes, which it binds too weakly or not at all. In rev-vdW-DF2, 7 differences between them of over 0.2 eV (0.61 on average) were 25% off, and 100% had the right sign. So rev-vdW-DF2 missed our pass mark (0.2 eV and 25%, with differences under 50% off and 85% right in sign). Trends between faces are barely tested. No measured case had a halogen, a precursor or a large ligand, or was on Mo or a compound.", "That check is of clean faces. Among spectators only two values were checked, water's binding among O on Ru and CO's barrier to burning among O on Rh (with 0.44 of a layer, against the measured 0.5), and the mean absolute error was 0.18 eV (20% of the mean size) in rev-vdW-DF2, 0.33 (37%) in r²SCAN+rVV10, 0.18 (21%) in optB88-vdW and 0.27 (30%) in RPBE. These are too few for a pass.", "A lower arrangement may exist. A fragment that is no step's reactant has seldom had such a start.", "Of 161 random states and tops on covered faces, a search twice as long from another seed found one lower by over 0.1 eV for 29 (18%), by 1.12 eV at most, and only a higher one for 25. It found one for 1 of the 2 that had none.", "In 14 random cases with no spin in the narrower cells, VASP's r²SCAN+rVV10 gave the saddles' heights over their two ends within 0.008 eV of this program's on average (1.0% of their mean size), and 0.04 eV at worst."], "search": "The learned potential PET-MAD relaxed 56 starts, and then 32 changes to the lowest. The starts brought the free molecule down onto the layer or into a hole in it, or took its poses from the clean face, so a lower form may lie behind a barrier. Another learned potential relaxed the lowest again. DFT relaxed 5 of the proposed structures.", "reaction": "SiH4(g) → SiH4*", "its_energy_eV": {"covered": {"rev-vdW-DF2": -0.21, "r²SCAN+rVV10": -0.22, "optB88-vdW": -0.28, "RPBE": 0.23, "range": "0.51 eV, 217% of their mean size (0.07 eV without RPBE)", "signs": "differ, but only by RPBE's"}, "clean": {"rev-vdW-DF2": -0.23, "r²SCAN+rVV10": -0.22, "optB88-vdW": -0.28, "RPBE": 0.1}}, "rise_from_the_clean_face_eV": {"rev-vdW-DF2": 0.01, "r²SCAN+rVV10": 0.0, "optB88-vdW": -0.01, "RPBE": 0.13, "range": "0.14 eV, of values near zero (0.02 eV without RPBE)", "signs": "too near zero to tell"}, "in_rev-vdW-DF2": {"bonded": "it lies clear of the slab", "bonded_on_the_clean_face": "no bond to the slab", "bonds_to_the_slab_Å": "none, and the nearest contact is 2.94 Å", "own_bonds_Å": {"Si1–H2": 1.49, "Si1–H3": 1.49, "Si1–H4": 1.49, "Si1–H5": 1.5}, "bader_charge_e": 0.01, "bader_charges_e": {"Si1": 2.62, "H2": -0.65, "H3": -0.65, "H4": -0.65, "H5": -0.66}, "work_function_eV": {"the_layer_alone": 5.84, "with_it": 5.81}, "wavenumbers_cm-1": "42 56 68 142 224 237 873 875 883 936 941 2111 2179 2186 2187", "to_the_nearest_spectators_Å": ["Si1–Cl(l) 3.56", "Si1–Cl(l) 3.58", "Si1–Cl(l) 3.92"], "structure_Å": "Si1 0.00 0.00 3.72; H2 1.00 1.04 4.09; H3 -1.33 0.36 4.28; H4 0.43 -1.32 4.26; H5 -0.11 -0.09 2.23; Cl(l) 3.14 -0.31 2.07; Cl(l) -0.35 3.16 2.07; Cl(l) -0.27 -3.55 2.09"}, "run_times": ["a search for a fragment's layers with the learned potential PET-MAD (102 atoms): 1,778 s on 16 vCPUs (AMD EPYC).", "anneals by molecular dynamics, and relaxations with a learned potential, and not DFT (90 atoms): 94 s on one shared H100.", "relaxations with a learned potential, and not DFT, 2 runs (90 to 95 atoms): 1 to 2 s each on one shared H100.", "rev-vdW-DF2 relaxation of a slab in our DFT code, 9 runs (90 to 95 atoms): 42 to 282 s each on 16 vCPUs (AMD EPYC, Intel Xeon).", "rev-vdW-DF2 single point on a slab in our DFT code, with a search for lower electronic states, 3 runs (90 to 95 atoms): 78 to 193 s each on 16 vCPUs (AMD EPYC).", "a search for a fragment's poses with the learned potential PET-MAD (89 atoms): 135 s on 16 vCPUs (AMD EPYC).", "a search for a fragment's poses among spectators with the learned potential PET-MAD (95 atoms): 304 s on 16 vCPUs (AMD EPYC).", "r²SCAN+rVV10 single point on a slab in our DFT code, with a search for lower electronic states, 2 runs (90 to 95 atoms): 88 to 150 s each on 16 vCPUs (AMD EPYC, Intel Xeon).", "optB88-vdW single point on a slab in our DFT code, with a search for lower electronic states, 2 runs (90 to 95 atoms): 33 to 51 s each on 16 vCPUs (AMD EPYC, Intel Xeon).", "RPBE single point on a slab in our DFT code, with a search for lower electronic states, 2 runs (90 to 95 atoms): 20 to 45 s each on 16 vCPUs (AMD EPYC, Intel Xeon).", "rev-vdW-DF2 force constants of an adsorbate by finite differences in our DFT code (95 atoms): 354 s on 16 vCPUs (Intel Xeon)."]}